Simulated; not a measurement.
{"formula": "KAgPo", "space_group": "P4/nmm", "property": "spin–orbit splittings at the band edges", "method": {"name": "r²SCAN with spin–orbit coupling", "program": "dft", "known_error": "In our tests on 11 semiconductors with no atom heavier than tellurium, r²SCAN's split-off energies were typically 5% under the measured ones (in Carrier and Wei, arXiv:cond-mat/0403409), while its gaps are usually too narrow, and its spin splittings have had only one test against measurement (Sakano et al., arXiv:1205.3005)."}, "notes": ["The bands, and so the gap, were made self-consistent with spin–orbit coupling, with no atom moved.", "The remaining notes are on the crystal's structure and ground state.", "Nearly all the compounds of Po from which the hull is built are copies of like elements' compounds, so a missing competing phase is likelier than usual.", "Without spin–orbit coupling, the gap in r²SCAN+rVV10 of a compound of Pb, Bi or Po can be far wider than the real one, as it is in PbTe and Bi₂Te₃.", "With spin–orbit coupling a gap in r²SCAN+rVV10 is usually too narrow, so it needn't be nearer the real one than the gap without."], "values": {"r²SCAN_gap_without_the_coupling_eV": 0.56, "r²SCAN_gap_with_the_coupling_eV": 0.0}, "structure": {"origin_choice": 2, "cell": {"a": 4.891, "c": 7.971}, "sites": [["K", "2c", 0.25, 0.25, 0.3231], ["Ag", "2a", 0.75, 0.25, 0], ["Po", "2c", 0.25, 0.25, 0.7819]], "relaxed_in": "r²SCAN+rVV10", "starting_structure": "a guess, made by putting other elements into another crystal's structure, with its cell estimated from like compounds, by learned potentials and a fit to DFT's volumes"}, "ground_state": {"method": "r²SCAN+rVV10", "program": "dft", "energy_above_hull_meV_per_atom": 7, "magnetic_order": "none"}, "notes_on_the_results": {"notes": ["With the coupling any gap is under 0.05 eV in this functional, so there are no band edges to tell of.", "HSE06 with the coupling keeps a gap, of 0.05 eV."]}, "run_times": {"this_property": ["r²SCAN single point, 2 runs (6 atoms): 5 s (75 k-points) and 13 s (192 k-points) on 4 vCPUs (Intel Xeon).", "r²SCAN single point with band energies, 2 runs (6 atoms, 128 k-points): 8 s (bands at 3 k-points) and 23 s (bands at 72 k-points) on 4 vCPUs (Intel Xeon).", "r²SCAN+SOC single point with band energies (6 atoms, 72 k-points, with a search for the band edges over many further k-points): 64 s on 16 vCPUs (AMD EPYC).", "Together these used 20 vCPU-minutes."]}}